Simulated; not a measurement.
{"formula": "BaSrPb", "space_group": "Pnma", "property": "Bader charges", "method": {"name": "r²SCAN, with Bader's analysis of the density", "program": "our DFT code", "known_error": "In our tests on over 100 crystals, our DFT code's and VASP's mean charges of an element differed by 0.01 e in the median, and by about 0.3 e at most, in perchlorates, where our DFT code's match a calculation with all the electrons."}, "notes": ["A Bader charge is not an oxidation state: in a salt it's usually smaller, and in an alloy it also counts how the atoms share the space.", "Our own script averages the atoms' charges, and gives any maximum of the density on a bond between two like atoms of a non-metal or metalloid to those atoms.", "The values leave out spin–orbit coupling.", "The remaining notes are on the crystal's structure and ground state.", "The ground state's two gaps alone don't show whether spin–orbit coupling has inverted the bands.", "Without spin–orbit coupling, the gap in r²SCAN of a compound of Pb, Bi or Po can be far wider than the real one, as it is in PbTe and Bi₂Te₃.", "With spin–orbit coupling a gap in r²SCAN is usually too narrow, unless the bands are inverted, so it needn't be nearer the real one than the gap without."], "structure": {"cell": {"a": 9.014, "b": 5.53, "c": 10.211}, "sites": [["Ba", "4c", 0.0224, 0.25, 0.1799], ["Sr", "4c", 0.1475, 0.25, 0.5756], ["Pb", "4c", 0.2637, 0.25, 0.8949]], "relaxed_in": "r²SCAN", "starting_structure": "a calculated one from the Open Quantum Materials Database"}, "values": {"mean_charges_e": {"Ba": 1.15, "Sr": 1.25, "Pb": -2.4}, "mean_basin_volumes_Å3": {"Ba": 35.4, "Sr": 24.6, "Pb": 67.2}}, "ground_state": {"method": "r²SCAN", "program": "our DFT code", "energy_above_hull_meV_per_atom": 0, "magnetic_order": "none"}, "run_times": {"this_property": ["Our DFT code, r²SCAN single point with Bader charges (12 atoms, 90 k-points): 48 s on 4 vCPUs (Intel Xeon)."]}}